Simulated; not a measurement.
{"formula": "LiPrO2", "space_group": "P2_1/c", "property": "surface energy and band edges", "of": {"face": "(1 0 2)", "termination": "PrO, with O at 0.13 Å beneath it as cut"}, "method": {"name": "r²SCAN on a slab, with HSE06 for the band edges that are marked so", "program": "our DFT code", "known_error": "In our tests on ten faces, ionisation energies were on average 0.4 eV off in HSE06 and 0.8 in r²SCAN, and up to 1.1 and 1.7 too low (MgO), and seven faces' affinities 0.3 and 0.4 eV off on average, and up to 0.9 and 1.2; the surface energy is untested."}, "notes": ["The band edges are the crystal's own, and leave out the face's states in the gap.", "The cut breaks 13.9 Pr–O (2.46 to 2.51 Å) and 4.6 Li–O (2.12 Å) bonds per nm², for the two new faces together.", "The band edges leave out the 4f levels of Pr, which may really lie in the gap and set the ionisation energy or the affinity.", "The slab is bare and stoichiometric. A learned potential (PET-OMat) chose its cut and starting positions, from which r²SCAN relaxed it, with its middle held. A reconstruction may have been missed.", "The remaining notes are on the crystal's structure and ground state.", "Pr is calculated as trivalent, with its 4f electrons held in the core, so their moment and levels are left out. Its PAW file is pslibrary's, regenerated with an added f projector that was set by agreement with VASP.", "Pr's filled 4f level can really lie above the anions' bands, and narrow the gap greatly.", "The gap in r²SCAN is usually too narrow, unless a real 4f level lies inside it."], "caution": "Some of these results are doubtful; see the notes after them.", "values": {"surface_energy_J_per_m2": 0.95, "ionisation_energy_eV": 4.43, "electron_affinity_eV": 0.44, "ionisation_energy_hse06_eV": 5.03, "electron_affinity_hse06_eV": 0.08, "gap_at_face_eV": 3.67, "empty_surface_states_below_conduction_bottom_eV": 0.31, "tensile_surface_stress_averaged_over_directions_N_per_m": 0.6, "outer_atoms_move_out_from_slab_middle_A": {"O": -0.4, "Pr": -0.17}}, "structure": {"cell": {"a": 5.813, "b": 6.146, "c": 5.827, "beta": 102.26}, "sites": [["Li", "4e", 0.1638, 0.1418, 0.1888], ["Pr", "4e", 0.2989, 0.57, 0.1984], ["O", "4e", 0.0733, 0.6305, 0.7961], ["O", "4e", 0.4084, 0.2386, 0.9838]], "relaxed_in": "r²SCAN", "starting_structure": "a calculated one from the Materials Project", "slab": {"atoms": 128, "thickness_A": 18.8, "surface_cell": {"a": 6.15, "b": 14.07, "gamma": 90.0}}}, "ground_state": {"method": "r²SCAN", "program": "our DFT code", "energy_above_hull_meV_per_atom": 0, "magnetic_order_without_4f_moments": "none"}, "notes_on_the_results": {"notes": ["Relaxing forms new Li–O bonds of 2.11 Å in place of severed ones.", "The lowest of the face's empty states lies only 0.76 eV under the vacuum level, and so may reach well outside the face.", "The remaining notes are on the crystal's structure and ground state.", "Learned potentials relaxed some other structures of this formula and put them higher, and DFT didn't calculate them, so one may still be lower."]}, "run_times": {"this_property": ["The learned potential PET-OMat, first guess at the structure, which DFT may not use (16 atoms): 9 s on 4 vCPUs (AMD EPYC).", "The learned potential PET-OMat, screening and relaxations of candidate slabs, 4 runs (at most 128 atoms): from 91 s (1 face) to 7.3 min (14 faces) on 16 vCPUs (AMD EPYC), summing to 13 min.", "Our DFT code, r²SCAN relaxation in a fixed cell, 8 runs (cell with vacuum): from 13 s (32 atoms, 9 k-points, 6 steps) to 80 s (128 atoms, 6 k-points, 7 steps) on 16 vCPUs (AMD EPYC), summing to 4.9 min.", "Our DFT code, r²SCAN single point, 8 runs (cell with vacuum): from 11 s (32 atoms, 16 k-points) to 59 s (128 atoms, 8 k-points) on 16 vCPUs (AMD EPYC), summing to 3.3 min.", "Our DFT code, r²SCAN single point, 6 runs: from 12 s (16 atoms, 4×4×4 k-mesh) to 40 s (80 atoms, 2 k-points, cell with vacuum) on 4 vCPUs (AMD EPYC), summing to 2.0 min.", "Our DFT code, r²SCAN single point with band energies, 4 runs (cell with vacuum): from 39 s (48 atoms, 16 k-points, bands at 38 k-points) to 1.8 min (128 atoms, 8 k-points, bands at 14 k-points) on 16 vCPUs (AMD EPYC), summing to 4.0 min.", "Our DFT code, r²SCAN single point with band energies, 2 runs (16 atoms, bands at 1 k-point): 9 s (30 k-points) and 11 s (40 k-points) on 4 vCPUs (AMD EPYC).", "Our DFT code, HSE06 single point with band energies (16 atoms, 30 k-points, bands at 3 k-points): 62 s on 16 vCPUs (AMD EPYC).", "Our DFT code, HSE06 single point, 3 runs (cell with vacuum): from 3.7 min (32 atoms, 6 k-points) to 28 min (80 atoms, 2 k-points) on 16 vCPUs (AMD EPYC), summing to 36 min.", "Together these used 17 vCPU-hours.", "These runs were for 4 cuts of its faces together."]}}